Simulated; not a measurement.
{"formula": "Y2CoCu", "space_group": "P2_1/m", "property": "Bader charges", "method": {"name": "r²SCAN, with Bader's analysis of the density", "program": "our DFT code", "known_error": "In our tests on over 100 crystals, our DFT code's and VASP's mean charges of an element differed by 0.01 e in the median, and by about 0.3 e at most, in perchlorates, where our DFT code's match a calculation with all the electrons."}, "notes": ["A Bader charge is not an oxidation state: in a salt it's usually smaller, and in an alloy it also counts how the atoms share the space.", "Our own script averages the atoms' charges, and gives any maximum of the density on a bond between two like atoms of a non-metal or metalloid to those atoms.", "The remaining notes are on the crystal's structure and ground state.", "r²SCAN puts the magnetic metals Cr, Fe and Co too low in energy beside many of their compounds, so one that has been made can seem unstable, most of all where that element is among its competing phases.", "r²SCAN can give a metal moments that are too large, or that the real one lacks, and can choose the wrong order."], "caution": "Some of these results are doubtful; see the notes after them.", "structure": {"cell": {"a": 5.779, "b": 3.957, "c": 7.934, "beta": 110.8}, "sites": [["Y", "2e", 0.2149, 0.25, 0.4353], ["Y", "2e", 0.2199, 0.25, 0.9239], ["Co", "2e", 0.6269, 0.25, 0.2808], ["Cu", "2e", 0.6387, 0.25, 0.7844]], "relaxed_in": "r²SCAN", "starting_structure": "a calculated one from the Alexandria database"}, "values": {"mean_charges_e": null}, "ground_state": {"method": "r²SCAN", "program": "our DFT code", "energy_above_hull_meV_per_atom": 65, "magnetic_order": "antiferromagnetic"}, "notes_on_the_results": {"notes": ["A run for this analysis departs from the ground state's: a moment differs by 1.39 μB. So one of the two isn't converged, or they are in different states. For that reason its figures, which follow, don't count as the crystal's values.", "Bader charges, in e, as each element's mean: Y +1.48, Co −1.64 and Cu −1.33.", "The atoms' regions have mean volumes, in Å³, of: Y 17.8, Co 25.5 and Cu 23.7.", "The remaining notes are on the crystal's structure and ground state.", "Another structure of this formula, one built by analogy in space group Fm-3m, lies 11 meV per atom below the crystal."]}, "run_times": {"this_property": ["Our DFT code, r²SCAN single point with Bader charges, 2 runs (8 atoms, 560 k-points, spin-polarised): 3.4 to 5.1 min each on 16 vCPUs (AMD EPYC)."]}}